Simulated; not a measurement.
{"formula": "CaLa3Sn12", "space_group": "P4/mmm", "property": "orbital make-up of the electronic states", "method": {"name": "r²SCAN, with Löwdin's projections of the states", "program": "our DFT code", "known_error": "In our tests on 61 crystals, our DFT code and VASP agreed within 0.05 eV on a centre and 1 point on a share nine times in ten, but another choice of orbitals often changes a share by 10 to 60% of itself, and typically moves a centre by 0.1 eV, or by 0.3 for an early metal's d and 0.7 for a metal's p."}, "notes": ["Our DFT code projects the states on free atoms' orbitals, made orthogonal by Löwdin's method, and our own script averages over energy, so counts and shares are approximate.", "A shell's centre is the mean energy of the middle 80% of its filled states, over all its element's atoms, and its marks are the means around their 10% and 90% points. Its count includes its share of the bonds, so a formally empty shell has one too.", "Energies are from the Fermi level, and states are counted down to −12 eV, or −17 for La 5d, Sn 5s and Sn 5p. A shell may have gaps between its marks, so its centre is a mean and needn't be a level. Weight in a distant band can pull a mark far out, and the centre too.", "Densities of states are of both spins, and are converged to about 5%, except beside narrow peaks and in dips. Those at the Fermi level are averaged over about 0.1 eV, so beside a steep edge they take in its tail.", "The rest of the states lies in shells that aren't named, such as most elements' outer s, or in no orbital, as between the atoms. Most metals' empty p shells aren't projected on, so their neighbours' counts and shares take in part of that weight.", "The empty d shell of Ca is projected on for the shares, and not for the counts.", "The d shells of Ca and La are wide enough to take in part of the neighbours' states, so their weight in the filled states and at the Fermi level can be too high.", "The f shell of La is empty in the free atom, so its count is mixed in from other states, and its weight in the filled states and at the Fermi level depends much on the projection.", "These states are calculated without spin–orbit coupling, which would split Sn 5p.", "The remaining notes are on the crystal's structure and ground state.", "r²SCAN puts grey tin, the reference for Sn, about 0.1 eV per atom too far below white tin, the metal (against the real difference in Mehl et al., arXiv:2010.07168). So a metal's formation energy can be about 0.1 eV too high for each Sn atom, as our fit to measured intermetallics also finds, with a wide scatter. That changes its energy above the hull only where elemental Sn is a competing phase."], "structure": {"cell": {"a": 4.782, "c": 19.159}, "sites": [["Ca", "1a", 0, 0, 0], ["La", "1b", 0, 0, 0.5], ["La", "2g", 0, 0, 0.2498], ["Sn", "1c", 0.5, 0.5, 0], ["Sn", "1d", 0.5, 0.5, 0.5], ["Sn", "2h", 0.5, 0.5, 0.2478], ["Sn", "4i", 0, 0.5, 0.1216], ["Sn", "4i", 0, 0.5, 0.3741]], "relaxed_in": "r²SCAN", "starting_structure": "a calculated one from the Alexandria database"}, "values": {"filled_shells": {"La 5d": {"electrons_per_atom": 2.4, "centre_eV": -2.97, "lower_mark_eV": -7.5, "upper_mark_eV": -0.7}, "La 4f": {"electrons_per_atom": 0.2, "centre_eV": -1.24, "lower_mark_eV": -4.4, "upper_mark_eV": -0.1}, "Sn 5s": {"electrons_per_atom": 1.5, "centre_eV": -7.06, "lower_mark_eV": -9.5, "upper_mark_eV": -2.7}, "Sn 5p": {"electrons_per_atom": 2.5, "centre_eV": -2.83, "lower_mark_eV": -7.3, "upper_mark_eV": -0.7}}, "states_at_the_fermi_level_per_eV_per_atom": 0.57, "mean_states_per_eV_per_atom_in_ranges_from_the_fermi_level": {"−1.5 to 0 eV": 0.46, "−0.3 to 0 eV": 0.45, "0 to 0.3 eV": 0.64, "0 to 1.5 eV": 0.61}, "shares_at_the_fermi_level_percent": {"Sn 5p": 59, "La 5d": 15, "Sn 5s": 11, "La 4f": 8, "Ca 3d": 3, "the rest": 4}, "states_at_the_fermi_level_per_eV_per_atom_of_its_element": {"Ca 3d": 0.26, "La 5d": 0.46, "La 4f": 0.24, "Sn 5s": 0.084, "Sn 5p": 0.45}}, "ground_state": {"method": "r²SCAN", "program": "our DFT code", "energy_above_hull_meV_per_atom": 15, "magnetic_order": "none"}, "notes_on_the_results": {"notes": ["Within 1.5 eV of the Fermi level the density of states, per eV and atom and averaged over about 0.1 eV, is highest (0.69) at +0.70 eV. Within 1.5 eV of the Fermi level it is lowest (0.27) at −0.45 eV."]}, "run_times": {"this_property": ["Our DFT code, r²SCAN single point with density of states, 2 runs (16 atoms, 192 k-points, 784-point k-mesh for the density of states): 47 to 48 s each on 16 vCPUs (AMD EPYC).", "Of these, the runs added for the analysis of the shells (methods run: r²SCAN) used 13 vCPU-minutes.", "Of these, the runs added for the analysis of the Fermi level (methods run: r²SCAN) used 13 vCPU-minutes.", "A calculation may also rest on runs that weren't added for it."]}}